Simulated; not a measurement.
{"material": "amorphous C₅₈H₄₂ at 1.477 g/cm³", "nominal_atomic_percent": {"C": 58.0, "H": 42.0}, "how_its_cells_were_made": "Learned potentials (NEPs) cooled 6 melts of about 143 atoms (starting temperature 3700 to 4000 K) at 8.1 to 35 K/ps, at the stated density. Of several coolings of each, the amorphous one of lowest energy was annealed by the learned potential PET-MAD. The amorphous ones were 5 from NEP89. VASP, in r²SCAN+rVV10 without spin, then relaxed each glass's atoms at 0 K. Springs hindered gas molecules from forming while it was hot. The density is an input. So fast a quench leaves far more dangling bonds than a real film has, and the composition may really crystallise or unmix.", "remarks": ["Some of these results are doubtful; see the notes after them."], "cell": "Number 4 of 5. One cell's values scatter about the glass's.", "atoms_in_the_cell": {"C": 82, "H": 60}, "structure": {"method": "A learned potential's quench, last relaxed in r²SCAN+rVV10 by our DFT code.", "cubic_cell_side_angstrom": 10.553, "positions_angstrom": {"C": [[7.89, 0.0, 7.75], [4.71, 5.02, 7.23], [7.18, 8.29, 8.5], [5.42, 9.76, 7.69], [0.45, 7.41, 8.69], [9.78, 4.83, 6.16], [9.58, 3.82, 5.14], [9.73, 0.54, 0.81], [6.91, 0.64, 4.28], [5.9, 2.14, 8.88], [7.37, 0.18, 5.55], [2.89, 1.72, 7.12], [9.49, 4.24, 3.76], [6.81, 2.0, 3.94], [2.24, 3.05, 5.23], [2.89, 7.77, 4.45], [9.44, 9.74, 0.38], [9.65, 8.6, 1.34], [8.61, 8.17, 9.04], [10.12, 10.22, 3.08], [4.36, 6.02, 0.6], [5.04, 7.36, 7.78], [8.07, 0.83, 6.62], [10.3, 4.54, 7.44], [1.06, 9.01, 5.44], [4.57, 8.73, 7.82], [6.4, 7.1, 8.05], [2.66, 6.54, 2.4], [3.23, 4.12, 2.04], [5.57, 5.16, 0.3], [9.25, 6.53, 4.51], [0.38, 3.55, 9.52], [9.3, 5.61, 3.5], [3.05, 4.07, 5.68], [6.43, 2.37, 2.66], [9.83, 0.76, 2.19], [2.24, 10.35, 10.36], [6.95, 9.44, 5.99], [0.2, 2.66, 10.53], [9.52, 3.29, 2.72], [5.57, 7.88, 2.87], [3.22, 5.52, 1.47], [3.73, 2.73, 7.59], [0.91, 8.12, 3.06], [9.79, 1.54, 4.38], [8.7, 0.08, 8.84], [0.11, 9.98, 5.52], [9.93, 1.52, 10.34], [3.48, 6.97, 3.48], [4.21, 6.3, 7.42], [6.92, 9.46, 7.51], [5.32, 8.3, 1.57], [10.29, 3.41, 8.24], [9.55, 2.21, 7.97], [2.18, 1.87, 5.95], [10.13, 0.14, 4.42], [9.74, 1.95, 3.01], [4.95, 6.65, 3.48], [3.1, 0.44, 3.14], [9.65, 7.6, 8.08], [5.68, 9.59, 1.16], [3.03, 5.63, 10.54], [6.51, 8.49, 5.15], [9.57, 6.2, 5.84], [4.53, 7.53, 0.55], [6.08, 4.81, 7.39], [6.5, 10.22, 3.35], [4.42, 2.57, 8.92], [8.94, 9.51, 9.68], [9.25, 7.22, 6.85], [6.48, 8.75, 3.69], [9.03, 1.88, 6.7], [6.13, 0.04, 2.04], [1.42, 7.08, 2.23], [9.39, 1.3, 9.06], [9.53, 2.44, 5.43], [6.91, 5.82, 7.86], [1.61, 8.33, 4.31], [6.92, 5.65, 0.82], [10.43, 8.94, 2.58], [3.82, 3.92, 6.83], [6.13, 1.42, 1.71]], "H": [[10.45, 10.35, 6.52], [3.15, 6.48, 7.26], [9.35, 3.63, 1.71], [2.98, 4.7, 9.99], [1.52, 8.72, 6.39], [0.85, 6.74, 1.37], [7.48, 8.4, 3.32], [9.18, 5.92, 2.47], [6.25, 2.02, 7.86], [0.81, 8.36, 9.1], [6.51, 3.84, 7.17], [3.11, 5.01, 5.13], [3.54, 1.34, 2.71], [7.05, 2.75, 4.69], [5.44, 9.89, 0.14], [3.53, 7.97, 0.53], [1.57, 1.05, 5.59], [6.23, 7.52, 5.52], [10.09, 7.77, 0.8], [4.95, 7.77, 10.12], [8.32, 7.67, 6.55], [1.18, 7.05, 7.98], [8.66, 8.25, 1.66], [5.07, 0.22, 7.53], [7.72, 5.02, 0.42], [6.55, 2.87, 9.37], [6.64, 8.65, 9.39], [0.72, 2.8, 0.92], [9.04, 7.57, 4.29], [2.44, 6.44, 10.13], [8.55, 7.41, 9.83], [5.3, 6.46, 4.48], [1.84, 9.57, 0.45], [1.65, 3.16, 4.32], [2.03, 0.58, 3.27], [7.11, 6.67, 0.5], [0.41, 6.71, 9.54], [5.66, 5.08, 9.77], [7.95, 5.6, 8.05], [7.0, 5.62, 1.91], [2.2, 3.84, 2.31], [3.83, 4.02, 2.95], [0.23, 5.37, 7.9], [6.06, 1.18, 9.37], [3.28, 10.15, 2.47], [3.57, 0.24, 4.1], [6.38, 3.42, 2.41], [5.4, 4.15, 0.66], [5.82, 1.72, 0.72], [5.15, 5.75, 2.9], [3.59, 3.38, 1.32], [4.35, 3.51, 9.46], [3.84, 1.84, 9.5], [2.33, 0.72, 0.39], [3.46, 8.02, 5.35], [1.57, 10.53, 9.52], [3.5, 8.91, 7.83], [2.79, 0.81, 7.7], [1.0, 4.42, 9.67], [3.22, 10.06, 10.0]]}}, "density": {"method": "It's an input.", "g_per_cm3": 1.48}, "pressure": {"method": "The static pressure at that density, in r²SCAN+rVV10 by our DFT code.", "known_error": "It was within 1.5 GPa of VASP's in 19 films. It depends on the quench, and isn't a prediction of a deposited film's stress.", "gpa": 1.5}, "thermal_conductivity": {"method": "Calculated by the harmonic theory of Allen and Feldman, in r²SCAN+rVV10 without spin, by our plane-wave PAW DFT code. That relaxed the cell's atoms again at its volume, to 0.003 eV/Å, and found its force constants by perturbation theory, at 500 eV and the k-point (¼, ¼, ¼). They were interpolated to 4×4×4 wavevectors. The long-ranged forces of the Born charges are left out in this cell, where the filled and empty levels at that k-point, which may be a defect's, lie within 0.5 eV, and the levels there are smeared by 0.05 eV. A mode's diffusivity sums its couplings to the others by the heat flux, and we gave that sum's delta function a Gaussian's standard deviation of 2.5 meV, which is four spacings of the lower half of the modes. The modes have Bose–Einstein statistics, and the structure is frozen at every temperature. Anharmonicity, the long free paths of sound waves, any electrons' heat and a film's interfaces are left out.", "known_error": "It failed its check, and can read far too low. For 17 films of silicon nitride, silicon and carbon at room temperature, it gave a median 0.7 of the measured value, and 0.4 to 1.0 for eight in ten. It told them apart no better than one constant does. Hydrogenated silicon came out at a third of the measured value, and a bulk diamond-like carbon at under a tenth. Three carbon films read 0.8 to 1.5 at room temperature, and 0.4 to 0.9 at 100 K.", "cautions": ["Some of these results are doubtful; see the notes after them."], "at_300_k_w_per_m_k": 0.606, "along_x_y_and_z_at_300_k_w_per_m_k": [0.384, 0.648, 0.786], "by_temperature_w_per_m_k": {"100 K": 0.278, "150 K": 0.387, "200 K": 0.473, "250 K": 0.545, "300 K": 0.606, "400 K": 0.702, "500 K": 0.77, "600 K": 0.818}, "notes_on_the_results": {"cautions": ["In this cell, halving or doubling the Gaussian changes the value at 300 K by 11%."]}}, "notes_on_the_results": {"remarks": ["1 of the 6 melts ended with crystallites or stacked layers, and is left out.", "The cells together hold free molecules, which a real film might lose: 1 C2H4, 4 CH4."]}, "run_times": ["r²SCAN+rVV10 relaxation, perturbation theory and Allen–Feldman sums in our DFT code (142 atoms): 640 s on 16 vCPUs (AMD EPYC)."]}